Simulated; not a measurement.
{"material": "amorphous SiO₂/largely crystalline HfO₂ with an oxide layer of 75% Be and 25% Ga", "family": "dipole layers between amorphous silica and largely crystalline hafnia", "design": {"dopant": "Ga", "codopant": "Be", "share": 75}, "added_cations_1e14_per_cm2": {"Be": 5.44, "Ga": 1.81}, "method": "Learned potentials made this structure. NEP89 quenched the two films, and PET-MAD relaxed them, and then, with every mass set to 25 u, melted the middle of the stack at 5000 K, held it at 3200 K for 4.5 ps, cooled it to 1400 K in 9 ps and then to 100 K, and relaxed it. r²SCAN at 500 eV (PAW, Γ point, dipole correction) then relaxed it for up to 12 steps, towards 0.12 eV/Å. Atoms tagged 0 stayed where the potentials put them, and those tagged 2 moved as one body. The undoped stacks' and crystalline oxides' values were calculated beforehand in the DFT code, with the same PAW files. A threshold shift is the vacuum step of a blank, which is the same stack with a layer of HfO₂, less this stack's.", "check_against_measurements": "This method missed its check: for six elements, differences between mean shifts were 0.32 V off, where 0.25 was allowed and predicting no change gives 0.44. That supports a large change's direction, and not its size. The other quantities are unchecked. No measured shift was compared for Be. No measured shift was compared for Ga.", "limits": "There is no silicon channel, gate metal or fixed charge, and the layer was put at the interface by hand. The potentials have no explicit long-range electrostatics. PET-MAD's energies favour large dipoles more than r²SCAN's do, so it probably exaggerates differences between layers. The slab's free faces can set its gap. The melt's height is fixed by an assumed volume for each oxide, which the added thickness mostly repeats.", "note": "This is one small glass. Its step scatters from glass to glass by 0.6 to 1.2 V, depending on the layer, so only the mean of many is a prediction. A state's shares are as the DFT code divides it among the atoms, and another division would give other shares.", "zero_of_the_shifts": "The blank only adds HfO₂ to HfO₂, which should shift nothing, yet its vacuum step lies 0.26 ± 0.05 V from that of the stack with no layer, for an unknown cause. So the zero of these shifts is unsure by about that much, and those from the blank were mostly more negative than the measured ones.", "threshold_shift_of_all_cells_V": {"mean": 0.144, "standard_error": 0.078, "cells": 127, "mean_from_the_stack_with_no_layer": 0.412}, "r2SCAN": {"vacuum_step_hafnia_less_silica_eV": -0.924, "slab_gap_eV": 4.424, "highest_filled_state_shares": {"O": 0.96, "Si": 0.0, "Hf": 0.04, "Be": 0.0, "Ga": 0.0}, "lowest_empty_state_shares": {"O": 0.52, "Si": 0.07, "Hf": 0.25, "Be": 0.03, "Ga": 0.13}, "threshold_shift_V": -0.342, "largest_force_left_eV_per_angstrom": 0.12, "dopants": {"Be": {"effective_coordination_number": 3.28, "oxygen_bond_angstrom": 1.587, "share_of_its_oxygens_on_Si": 0.35, "share_of_its_oxygens_on_Hf": 0.75}, "Ga": {"effective_coordination_number": 3.7, "oxygen_bond_angstrom": 1.858, "share_of_its_oxygens_on_Si": 0.5, "share_of_its_oxygens_on_Hf": 0.38}}, "Si_O_Si_bridges": 41, "oxygens_on_one_Si": 14, "O_O_bonds": 0}, "structure_from_the_learned_potentials": {"cell_angstrom": [10.5, 10.5, 28.0], "elements": "O O Si O O O O O O Si Si O Si Si Si O O O Si O O O Si O O O Si Si O O Si O O O Si O Si O O Si O O O O O Si O Si O Si Si O O Si Si Si O O O O O Si O O O O Si Si O O O O Hf O O Hf Hf O O Hf O O O Hf O O O O O O O O O Hf O O O Hf Hf O O Hf O Hf O O Hf O Hf O Hf O O O Hf O Hf Hf O O O O O Hf Hf O Hf Hf Hf Hf O O O O O O Hf O O O O Hf O O Be O Ga O O O Be O O Be Be O Be Ga Be O O", "tags": "01111011100000101111101111100001011011100010001001100011011011101101010121122121111122211211222211222111122221212111122222112112111111221122222211111111111111111", "positions_angstrom": [[4.499, 5.243, 8.212], [1.908, 2.775, 10.0], [6.879, 5.168, 11.74], [3.498, 6.289, 13.231], [1.696, 6.632, 11.828], [5.368, 9.921, 8.042], [5.911, 5.91, 12.81], [9.499, 10.434, 10.32], [10.213, 5.281, 10.677], [0.792, 3.009, 8.863], [7.914, 2.068, 6.588], [8.447, 5.785, 8.722], [2.76, 0.124, 5.848], [0.438, 2.083, 6.078], [9.106, 6.304, 10.115], [2.792, 8.955, 5.435], [0.772, 10.473, 14.306], [9.657, 7.829, 9.976], [8.668, 4.008, 13.848], [7.929, 6.284, 11.259], [1.269, 9.277, 10.875], [0.823, 3.657, 5.693], [3.21, 6.209, 11.537], [6.075, 0.913, 10.044], [9.745, 8.697, 12.45], [8.116, 1.942, 11.288], [1.771, 2.177, 11.499], [3.788, 9.513, 8.236], [1.086, 4.467, 8.144], [6.609, 2.054, 5.583], [2.963, 7.455, 6.266], [4.312, 6.878, 10.502], [4.731, 3.863, 5.958], [5.616, 1.993, 12.341], [4.641, 5.356, 9.827], [4.02, 1.155, 5.43], [3.021, 3.055, 14.08], [10.091, 3.79, 13.184], [3.659, 1.539, 14.116], [8.201, 5.135, 7.265], [9.337, 1.757, 5.835], [6.716, 5.608, 6.696], [0.27, 1.652, 11.758], [8.079, 3.522, 7.292], [2.84, 0.066, 7.467], [6.01, 0.874, 8.458], [6.036, 4.729, 10.406], [5.057, 2.26, 6.116], [9.622, 5.495, 6.494], [9.544, 1.524, 10.698], [6.701, 1.191, 11.505], [3.342, 8.028, 7.743], [1.396, 0.926, 5.388], [5.08, 5.308, 6.683], [2.757, 9.829, 11.169], [4.798, 5.556, 13.938], [7.493, 1.018, 7.779], [2.727, 0.899, 11.607], [5.901, 2.837, 16.94], [1.676, 6.366, 6.282], [3.442, 4.748, 10.806], [7.233, 10.156, 13.946], [9.862, 2.648, 9.569], [4.261, 6.503, 5.885], [3.587, 9.63, 9.827], [7.513, 4.024, 12.704], [0.707, 5.04, 6.632], [10.158, 9.062, 10.926], [0.707, 1.94, 7.66], [2.208, 3.239, 12.664], [5.08, 1.998, 7.729], [7.104, 10.33, 12.345], [8.952, 4.728, 21.073], [4.685, 10.206, 18.677], [8.696, 5.55, 14.453], [3.701, 2.141, 22.179], [7.201, 2.142, 22.181], [1.86, 8.226, 14.423], [5.45, 6.09, 22.554], [2.174, 8.985, 17.46], [1.867, 10.44, 18.827], [3.927, 4.782, 17.14], [3.739, 7.721, 17.027], [9.133, 4.024, 17.148], [0.197, 8.864, 20.797], [8.953, 3.285, 22.603], [3.7, 8.863, 20.794], [4.352, 4.016, 14.084], [2.099, 7.518, 18.881], [3.704, 6.142, 20.595], [7.074, 10.266, 17.058], [9.133, 10.12, 18.941], [7.195, 8.862, 20.796], [8.945, 9.976, 21.08], [7.198, 6.143, 20.595], [8.946, 0.842, 22.553], [1.922, 5.006, 18.839], [0.312, 6.512, 18.495], [5.448, 9.98, 21.083], [7.205, 3.613, 20.787], [1.95, 3.283, 22.596], [10.387, 1.132, 18.46], [5.522, 7.547, 18.734], [2.325, 3.536, 17.343], [5.601, 4.934, 18.892], [0.201, 6.144, 20.594], [5.453, 4.73, 21.072], [5.449, 0.845, 22.56], [0.197, 7.387, 22.183], [10.477, 5.536, 16.643], [3.699, 7.388, 22.183], [0.389, 8.212, 17.242], [8.945, 8.531, 22.608], [10.267, 0.174, 16.685], [7.307, 6.882, 15.159], [8.961, 7.478, 18.636], [8.919, 9.017, 17.272], [0.199, 2.14, 22.177], [1.948, 6.088, 22.55], [3.703, 3.612, 20.785], [1.949, 0.841, 22.55], [0.197, 0.893, 20.594], [9.366, 7.811, 15.292], [7.218, 6.368, 18.514], [7.195, 7.387, 22.184], [7.153, 7.842, 16.921], [2.757, 10.094, 14.238], [1.948, 9.975, 21.078], [5.348, 9.063, 17.291], [3.812, 6.312, 18.494], [3.521, 9.931, 16.065], [9.018, 4.931, 18.93], [8.586, 2.127, 17.754], [3.217, 2.093, 18.144], [3.706, 0.893, 20.596], [1.948, 8.531, 22.606], [7.205, 1.625, 16.321], [5.408, 6.226, 15.236], [7.196, 0.893, 20.597], [0.201, 3.613, 20.783], [5.446, 8.534, 22.612], [1.952, 4.727, 21.072], [8.949, 6.09, 22.552], [5.451, 3.287, 22.598], [10.065, 0.388, 15.156], [3.417, 9.239, 12.532], [0.314, 5.275, 12.378], [0.63, 6.181, 13.979], [8.602, 0.174, 14.699], [8.419, 3.085, 15.2], [10.096, 6.22, 15.182], [6.82, 8.661, 14.363], [0.403, 2.955, 17.708], [1.966, 6.914, 13.582], [3.55, 0.835, 18.963], [6.162, 0.768, 14.616], [5.178, 1.544, 13.678], [0.052, 8.6, 14.045], [5.245, 4.036, 17.604], [7.574, 5.354, 16.796], [2.11, 3.288, 15.354]]}, "structure_after_r2SCAN": {"cell_angstrom": [10.5, 10.5, 28.0], "elements": "O O Si O O O O O O Si Si O Si Si Si O O O Si O O O Si O O O Si Si O O Si O O O Si O Si O O Si O O O O O Si O Si O Si Si O O Si Si Si O O O O O Si O O O O Si Si O O O O Hf O O Hf Hf O O Hf O O O Hf O O O O O O O O O Hf O O O Hf Hf O O Hf O Hf O O Hf O Hf O Hf O O O Hf O Hf Hf O O O O O Hf Hf O Hf Hf Hf Hf O O O O O O Hf O O O O Hf O O Be O Ga O O O Be O O Be Be O Be Ga Be O O", "tags": "01111011100000101111101111100001011011100010001001100011011011101101010121122121111122211211222211222111122221212111122222112112111111221122222211111111111111111", "positions_angstrom": [[4.499, 5.243, 8.212], [1.896, 2.692, 9.991], [6.781, 5.343, 11.746], [3.368, 6.453, 13.132], [1.543, 6.772, 11.753], [5.368, 9.921, 8.042], [5.887, 6.115, 12.88], [9.405, 10.552, 10.215], [10.093, 5.341, 10.721], [0.792, 3.009, 8.863], [7.914, 2.068, 6.588], [8.447, 5.785, 8.722], [2.76, 0.124, 5.848], [0.438, 2.083, 6.078], [9.036, 6.381, 10.108], [2.792, 8.955, 5.435], [0.617, 10.723, 14.23], [9.583, 7.902, 9.9], [8.514, 4.169, 13.832], [7.823, 6.44, 11.214], [1.17, 9.372, 10.729], [0.823, 3.657, 5.693], [3.051, 6.34, 11.461], [6.012, 0.936, 10.032], [9.625, 8.863, 12.334], [8.013, 2.096, 11.177], [1.648, 2.224, 11.52], [3.788, 9.513, 8.236], [1.086, 4.467, 8.144], [6.609, 2.054, 5.583], [2.963, 7.455, 6.266], [4.191, 6.984, 10.445], [4.731, 3.863, 5.958], [5.494, 2.165, 12.24], [4.531, 5.449, 9.817], [4.02, 1.155, 5.43], [2.912, 3.249, 14.028], [9.955, 3.885, 13.241], [3.57, 1.753, 14.067], [8.201, 5.135, 7.265], [9.337, 1.757, 5.835], [6.716, 5.608, 6.696], [0.123, 1.767, 11.738], [8.079, 3.522, 7.292], [2.84, 0.066, 7.467], [6.01, 0.874, 8.458], [5.902, 4.865, 10.464], [5.057, 2.26, 6.116], [9.622, 5.495, 6.494], [9.44, 1.631, 10.631], [6.611, 1.345, 11.465], [3.342, 8.028, 7.743], [1.396, 0.926, 5.388], [5.08, 5.308, 6.683], [2.652, 9.86, 11.121], [4.65, 5.782, 13.903], [7.493, 1.018, 7.779], [2.528, 0.885, 11.774], [5.606, 3.157, 16.901], [1.676, 6.366, 6.282], [3.278, 4.869, 10.737], [7.081, 10.364, 13.946], [9.83, 2.744, 9.52], [4.261, 6.503, 5.885], [3.54, 9.739, 9.813], [7.399, 4.154, 12.652], [0.707, 5.04, 6.632], [10.056, 9.17, 10.814], [0.707, 1.94, 7.66], [2.079, 3.359, 12.61], [5.08, 1.998, 7.729], [7.032, 10.529, 12.343], [8.677, 5.071, 20.958], [4.334, 10.506, 18.476], [8.533, 5.72, 14.396], [3.425, 2.485, 22.064], [6.925, 2.486, 22.066], [1.63, 8.456, 14.242], [5.174, 6.434, 22.439], [1.921, 9.337, 17.346], [1.603, 10.78, 18.736], [3.651, 5.105, 17.041], [3.446, 8.012, 16.908], [8.894, 4.335, 17.076], [-0.079, 9.208, 20.682], [8.678, 3.629, 22.488], [3.425, 9.207, 20.679], [4.241, 4.219, 14.002], [1.835, 7.887, 18.777], [3.429, 6.486, 20.48], [6.812, 10.565, 17.007], [8.882, 10.446, 18.817], [6.919, 9.206, 20.681], [8.67, 10.32, 20.966], [6.923, 6.487, 20.48], [8.67, 1.186, 22.438], [1.656, 5.355, 18.735], [0.066, 6.867, 18.385], [5.173, 10.324, 20.968], [6.93, 3.957, 20.672], [1.674, 3.627, 22.482], [10.148, 1.465, 18.378], [5.259, 7.877, 18.597], [2.058, 3.868, 17.239], [5.336, 5.277, 18.783], [-0.075, 6.488, 20.479], [5.178, 5.074, 20.957], [5.174, 1.189, 22.445], [-0.078, 7.73, 22.068], [10.264, 5.822, 16.574], [3.424, 7.732, 22.068], [0.148, 8.536, 17.101], [8.669, 8.875, 22.493], [10.12, 0.501, 16.612], [7.106, 7.093, 15.056], [8.711, 7.819, 18.514], [8.667, 9.353, 17.152], [-0.077, 2.484, 22.062], [1.673, 6.432, 22.435], [3.427, 3.956, 20.67], [1.673, 1.185, 22.435], [-0.079, 1.237, 20.479], [9.166, 7.996, 15.143], [6.963, 6.7, 18.394], [6.92, 7.731, 22.07], [6.929, 8.135, 16.79], [2.589, 10.294, 14.034], [1.673, 10.319, 20.963], [5.078, 9.346, 17.134], [3.534, 6.647, 18.381], [3.303, 10.175, 15.874], [8.742, 5.269, 18.827], [8.332, 2.45, 17.72], [2.919, 2.434, 18.067], [3.431, 1.237, 20.481], [1.673, 8.874, 22.491], [6.92, 1.947, 16.346], [5.176, 6.495, 15.208], [6.921, 1.237, 20.482], [-0.075, 3.957, 20.668], [5.17, 8.878, 22.497], [1.677, 5.071, 20.957], [8.674, 6.434, 22.437], [5.176, 3.631, 22.483], [9.929, 0.651, 15.096], [3.323, 9.228, 12.447], [0.206, 5.344, 12.407], [0.524, 6.295, 13.952], [8.492, 0.218, 14.696], [8.182, 3.277, 15.177], [9.918, 6.448, 15.088], [6.544, 8.905, 14.333], [0.144, 3.278, 17.609], [1.77, 7.116, 13.468], [3.245, 1.148, 18.85], [6.083, 1.064, 14.555], [5.073, 1.785, 13.608], [-0.172, 8.892, 13.974], [4.96, 4.374, 17.527], [7.324, 5.647, 16.69], [1.964, 3.523, 15.259]]}, "run_times": ["melt and quench of 2 cells with the learned potential PET-MAD, 64 runs (161 atoms): 1,880 to 5,848 s each on 4 vCPUs (AMD EPYC, Intel Xeon).", "r²SCAN relaxation, 127 runs (161 atoms): 128 to 845 s each on 16 vCPUs (AMD EPYC, Intel Xeon).", "HSE06 single point, 4 runs (161 atoms): 317 to 617 s each on 16 vCPUs (AMD EPYC)."]}